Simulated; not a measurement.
{"formula": "CrSnSbO6", "space_group": "P4_2nm", "property": "phonon spectrum", "method": {"name": "harmonic phonons by finite displacements in r²SCAN+U", "program": "The DFT code for the forces and phonopy 4.13 for the interpolation, with our own scripts for the force constants and sums", "known_error": "In our tests of r²SCAN on magnetic insulators, mostly with a U, the highest optical frequency at Γ, without any longitudinal shift, was typically 1% from the measured one and at worst 35% (17 crystals), and the entropy, which lacks the spins' part, up to 22% too low (4)."}, "notes": ["The force constants are from frozen waves at 8 distinct wavevectors, on a superlattice that is at least 9 Å across.", "Its magnetic state has less symmetry than its space group, as has any distortion that comes with it, which can split modes, and where it makes two kinds of one named point, the softer is listed.", "The LO–TO splitting is from Born charges and ε∞ found by perturbation theory with PBEsol+U, on the crystal as relaxed in PBEsol+U, with a U of 2.8 eV on Cr, so the longitudinal modes and the highest frequency are less sure than the rest.", "On a superlattice under 10 Å across the displacements may be off by 5% or more, since it has few of the long waves on which they rest.", "The sums over the modes are given whether or not the crystal survives to each temperature, and leave out anharmonicity, thermal expansion and the spins' part.", "An instability between the calculated wavevectors could be missed, as could a weak one to a uniform strain.", "The Debye temperature is that of a Debye spectrum with the same mean frequency, and can lie far from the usual one, which rests on the sound waves.", "The dispersion's lines are in the reciprocal axes of the conventional cell, and run from Γ up to the wave that doubles the primitive cell. A point with * is interpolated, which is least sure for the lowest branches, and can make a real mode imaginary. At ζ = 0 the longitudinal modes have their shift for that direction. On a superlattice under 10 Å across, a low mode with * can be off by half or more, as one was in our test of HfVGe. The moments make some equivalent directions unlike. Each line is only one of those, and its indices don't say which.", "The values leave out spin–orbit coupling.", "The remaining notes are on the crystal's structure and ground state.", "In our tests on oxides, the gap in r²SCAN with a U missed measured ones by 0.5 eV on average, and was about as often too wide as too narrow.", "r²SCAN+U can choose the wrong magnetic order, or give one to a crystal that really has none."], "structure": {"cell": {"a": 4.654, "c": 9.33}, "sites": [["Cr", "2a", 0, 0, 0], ["Sn", "2a", 0, 0, 0.3325], ["Sb", "2a", 0, 0, 0.666], ["O", "4c", 0.1884, 0.1884, 0.8322], ["O", "4c", 0.197, 0.197, 0.5044], ["O", "4c", 0.1973, 0.1973, 0.1627]], "relaxed_in": "r²SCAN+U (U = 1 eV on Cr)", "starting_structure": "a calculated one from the Materials Project"}, "values": {"has_imaginary_modes": false, "highest_frequency_cm-1": 785, "optical_frequencies_at_gamma_cm-1": [114, 114, 126, 164, 164, 178, 216, 216, 220, 245, 255, 260, 260, 278, 278, 295, 295, 296, 316, 317, 317, 333, 343, 343, 360, 365, 391, 491, 499, 500, 513, 514, 544, 544, 553, 571, 571, 585, 594, 617, 617, 637, 642, 642, 657, 663, 680, 724, 740, 758, 782], "frequencies_at_zone_boundary_cm-1": {"Z": [71, 71, 74, 74, 145, 145, 162, 162, 172, 172, 215, 215, 241, 241, 260, 260, 277, 277, 294, 294, 298, 298, 320, 320, 342, 342, 359, 359, 382, 382, 489, 489, 527, 527, 541, 541, 566, 566, 570, 570, 612, 612, 618, 618, 642, 642, 660, 660, 696, 696, 732, 732, 774, 774], "M": [102, 102, 112, 112, 139, 139, 170, 170, 197, 197, 234, 234, 254, 254, 262, 262, 266, 266, 282, 282, 284, 284, 317, 317, 354, 354, 354, 354, 400, 400, 504, 504, 519, 519, 526, 526, 545, 545, 553, 553, 562, 562, 580, 580, 615, 615, 645, 645, 736, 736, 746, 746, 772, 772], "A": [104, 104, 113, 113, 150, 150, 178, 184, 215, 215, 231, 238, 248, 248, 251, 258, 258, 259, 265, 266, 278, 285, 290, 290, 371, 374, 374, 375, 394, 395, 498, 498, 515, 522, 534, 535, 541, 548, 551, 551, 560, 565, 580, 580, 615, 615, 645, 645, 731, 737, 747, 753, 769, 771], "X": [126, 126, 155, 155, 166, 166, 175, 176, 178, 178, 198, 198, 233, 233, 250, 250, 260, 260, 300, 300, 308, 308, 318, 318, 337, 337, 364, 364, 387, 387, 495, 495, 514, 514, 531, 531, 534, 534, 547, 547, 577, 577, 632, 632, 650, 650, 662, 663, 721, 721, 737, 737, 782, 782], "R": [136, 136, 152, 152, 167, 167, 172, 172, 184, 184, 215, 215, 227, 227, 253, 253, 267, 267, 280, 280, 291, 291, 305, 305, 351, 351, 367, 367, 391, 391, 490, 490, 524, 524, 530, 530, 535, 535, 548, 548, 577, 577, 634, 634, 653, 653, 655, 655, 716, 716, 756, 756, 769, 769]}, "dispersion_cm-1": {"(ζ, 0, 0)": {"ζ = 0": [0, 0, 0, 114, 114, 126, 164, 165, 178, 216, 220, 220, 245, 255, 260, 270, 278, 278, 295, 296, 306, 316, 317, 321, 333, 343, 360, 365, 385, 391, 491, 500, 500, 513, 515, 544, 553, 558, 571, 581, 585, 594, 617, 618, 637, 642, 657, 663, 680, 724, 740, 758, 759, 782], "ζ = 1/4*": [73, 98, 114, 122, 132, 157, 157, 171, 174, 202, 203, 219, 237, 245, 254, 265, 276, 283, 287, 300, 306, 310, 319, 329, 332, 336, 356, 369, 385, 391, 492, 498, 510, 514, 516, 545, 546, 552, 558, 562, 569, 587, 615, 621, 640, 651, 669, 674, 700, 716, 736, 752, 771, 784], "ζ = 1/2": [126, 126, 155, 155, 166, 166, 175, 176, 178, 178, 198, 198, 233, 233, 250, 250, 260, 260, 300, 300, 308, 308, 318, 318, 337, 337, 364, 364, 387, 387, 495, 495, 514, 514, 531, 531, 534, 534, 547, 547, 577, 577, 632, 632, 650, 650, 662, 663, 721, 721, 737, 737, 782, 782]}, "(ζ, ζ, 0)": {"ζ = 0": [0, 0, 0, 114, 114, 126, 164, 165, 178, 216, 220, 220, 245, 255, 260, 270, 278, 278, 295, 296, 306, 316, 317, 321, 333, 343, 360, 365, 385, 391, 491, 500, 500, 513, 515, 544, 553, 558, 571, 581, 585, 594, 617, 618, 637, 642, 657, 663, 680, 724, 740, 758, 759, 782], "ζ = 1/4*": [71, 97, 113, 146, 159, 166, 169, 179, 181, 185, 205, 216, 229, 246, 250, 267, 273, 282, 286, 290, 293, 310, 318, 327, 333, 342, 359, 367, 382, 398, 494, 502, 508, 514, 521, 536, 539, 546, 554, 561, 578, 581, 598, 616, 640, 643, 651, 669, 708, 723, 742, 753, 771, 784], "ζ = 1/2": [102, 102, 112, 112, 139, 139, 170, 170, 197, 197, 234, 234, 254, 254, 262, 262, 266, 266, 282, 282, 284, 284, 317, 317, 354, 354, 354, 354, 400, 400, 504, 504, 519, 519, 526, 526, 545, 545, 553, 553, 562, 562, 580, 580, 615, 615, 645, 645, 736, 736, 746, 746, 772, 772]}, "(0, 0, ζ)": {"ζ = 0": [0, 0, 0, 114, 114, 126, 164, 164, 178, 216, 216, 220, 245, 255, 260, 260, 278, 278, 295, 295, 297, 316, 317, 317, 333, 343, 343, 361, 365, 391, 499, 500, 513, 513, 544, 544, 553, 571, 571, 584, 589, 617, 617, 637, 642, 642, 657, 663, 680, 688, 724, 742, 758, 782], "ζ = 1/4*": [37, 37, 76, 101, 101, 136, 168, 168, 185, 195, 215, 215, 230, 260, 260, 269, 277, 277, 277, 295, 295, 319, 319, 322, 337, 343, 343, 365, 372, 389, 493, 493, 521, 521, 543, 543, 557, 571, 571, 576, 599, 617, 617, 627, 642, 642, 658, 663, 688, 693, 727, 737, 765, 780], "ζ = 1/2": [71, 71, 74, 74, 145, 145, 162, 162, 172, 172, 215, 215, 241, 241, 260, 260, 277, 277, 294, 294, 298, 298, 320, 320, 342, 342, 359, 359, 382, 382, 489, 489, 527, 527, 541, 541, 566, 566, 570, 570, 612, 612, 618, 618, 642, 642, 660, 660, 696, 696, 732, 732, 774, 774]}}, "density_of_states": {"bin_width_cm-1": 40, "percent_of_modes": [0, 1, 4, 6, 8, 6, 9, 10, 5, 7, 0, 0, 6, 11, 6, 4, 6, 2, 6, 4]}, "mean_frequency_cm-1": 411, "mean_frequency_by_element_cm-1": {"Cr": 319, "Sn": 216, "Sb": 243, "O": 486}, "debye_temperature_of_the_mean_frequency_K": 788, "widest_gap_cm-1": 89, "branch_groups": [{"branches": 30, "range_cm-1": [0, 400], "kinetic_energy_percent": {"O": 45, "Sn": 19, "Sb": 18, "Cr": 18}}, {"branches": 24, "range_cm-1": [489, 785], "kinetic_energy_percent": {"O": 94}}], "zero_point_energy_meV_per_atom": 76.4, "vibrational_free_energy_meV_per_atom": {"50 K": 76, "100 K": 75, "200 K": 69, "298 K": 56, "600 K": -17, "1000 K": -169}, "vibrational_entropy_J_per_K_mol_atoms": {"50 K": 0.5, "100 K": 2.9, "200 K": 9.5, "298 K": 15.7, "600 K": 30.2, "1000 K": 42.1}, "isochoric_heat_capacity_J_per_K_mol_atoms": {"50 K": 1.6, "100 K": 5.9, "200 K": 13.4, "298 K": 17.8, "600 K": 22.7, "1000 K": 24.1}, "isochoric_specific_heat_at_298_K_J_per_g_K": 0.413, "mean_on_site_force_constant_N_per_m": {"Cr": 356, "Sn": 432, "Sb": 567, "O": 256}, "rms_displacement_along_one_axis_at_298_K_Å": {"Cr": 0.052, "Sn": 0.052, "Sb": 0.049, "O": 0.07}, "rms_displacement_along_one_axis_at_0_K_Å": {"Cr": 0.035, "Sn": 0.029, "Sb": 0.027, "O": 0.052}, "rms_displacement_by_axis_at_298_K_Å": {"Cr": {"c": 0.048, "perpendicular to c": 0.055}, "Sn": {"c": 0.046, "perpendicular to c": 0.055}, "Sb": {"c": 0.044, "perpendicular to c": 0.051}, "O": {"c": 0.06, "perpendicular to c": 0.075}}}, "ground_state": {"method": "r²SCAN+U", "program": "dft", "energy_above_hull_meV_per_atom": 0, "magnetic_order": "antiferromagnetic"}, "notes_on_the_results": {"notes": ["The optical frequencies at Γ are without the shift of the longitudinal modes, which takes none above the highest.", "The zone's boundary is listed only where a wave doubles the cell. The softest mode there has 38% of its kinetic energy on Sn, 32% on Sb, 19% on O and 11% on Cr, and moves the atoms mostly perpendicular to c. Sn moves furthest.", "The forces are those of its calculated antiferromagnetic order at 0 K."]}, "run_times": {"this_property": ["r²SCAN+U single point, 245 runs (spin-polarised): from 27 s (36 atoms, 64 k-points) to 2.6 min (72 atoms, 32 k-points) on 16 vCPUs (AMD EPYC), summing to 4.6 h.", "PBEsol+U single point (36 atoms, 24 k-points, spin-polarised): 38 s on 4 vCPUs (AMD EPYC).", "PBEsol+U single point (36 atoms, 90 k-points, spin-polarised): 41 s on 16 vCPUs (AMD EPYC).", "PBEsol+U relaxation (36 atoms, 24 k-points, spin-polarised, 6 steps): 24 s on 16 vCPUs (AMD EPYC).", "PBEsol+U single point with band energies, 2 runs (36 atoms, 90 k-points, spin-polarised): 65 s (bands at 20 k-points) and 81 s (bands at 66 k-points) on 16 vCPUs (AMD EPYC).", "PBEsol+U DFPT permittivity and Born charges with their ground state (36 atoms, 32 k-points, further k-points of its own for the field's response, spin-polarised): 3.1 min on 16 vCPUs (AMD EPYC).", "phonopy, phonon spectrum and thermal properties from given force constants (18 atoms): 5 s on 4 vCPUs (AMD EPYC).", "phonopy, phonon density of states from given force constants (18 atoms): 2 s on 4 vCPUs (AMD EPYC).", "phonopy, phonon dispersion from given force constants (18 atoms): 2 s on 4 vCPUs (AMD EPYC).", "Together these used 76 vCPU-hours."]}}